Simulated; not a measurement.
{"formula": "Ra2CoReO6", "space_group": "Fm-3m", "property": "refractive index and optical absorption", "method": {"name": "r²SCAN+U by independent particles, moved to HSE06's gap, without excitons, local fields, phonons or spin–orbit coupling", "program": "dft", "known_error": "Our tests don't cover a spectrum that fails its checks."}, "notes": ["Coordinates of k are in the reciprocal axes of the conventional cell.", "The remaining notes are on the crystal's structure and ground state.", "Nearly all the compounds of Ra from which the hull is built are copies of like elements' compounds, so a missing competing phase is likelier than usual.", "The ground state's two gaps alone don't show whether spin–orbit coupling has inverted the bands.", "The magnetic orders were compared without spin–orbit coupling, which is strong on Re, and can change which is lowest.", "r²SCAN+U can choose the wrong magnetic order, or give one to a crystal that really has none."], "caution": "Some of these results are doubtful; see the notes after them.", "values": {"refractive_index_at_589_nm": null, "onset_of_direct_absorption_at_1_per_μm_eV": null}, "structure": {"cell": {"a": 8.218}, "sites": [["Ra", "8c", 0.25, 0.25, 0.25], ["Co", "4a", 0, 0, 0], ["Re", "4b", 0.5, 0.5, 0.5], ["O", "24e", 0.265, 0, 0]], "relaxed_in": "r²SCAN+U (U = 2.3 eV on Co)", "starting_structure": "a guess, made by putting other elements into another crystal's structure, with its cell estimated from like compounds, by learned potentials and a fit to DFT's volumes"}, "ground_state": {"method": "r²SCAN+U", "program": "dft", "energy_above_hull_meV_per_atom": 31, "magnetic_order": "ferrimagnetic"}, "notes_on_the_results": {"notes": ["The unshifted direct gap is under 0.15 eV. The dipoles grow as one over that gap, and a shift doesn't shrink them, so the absorption near the edge can be far too high. So none of the figures in these notes is given as a value.", "Optical spectrum by independent particles, in the DFT code with r²SCAN+U, without excitons, local fields, phonons or spin–orbit coupling. Every transition is moved up by 1.14 eV, which makes the least direct gap 1.25 eV, as in HSE06. That is also its band gap.", "The transition across r²SCAN+U's least direct gap, at a point near k = (0.7, 0.39, 0.39), is weak: its Kane energy 2|p|²/m is 0.09 eV, as a mean over polarisations. No transition at that point up to 3.0 eV higher has a mean Kane energy of 1 eV. But absorption is strong just above that gap, from transitions at other k-points, so this one doesn't describe the edge, which is given no Kane energy.", "Averaged over polarisations, absorption reaches 1 per μm (10⁴ cm⁻¹) at 1.25 eV, which is 0.01 eV above the band gap of 1.25 eV, and 10 per μm at 1.25 eV. At 589 nm (2.10 eV) it is 3.1 per μm.", "Up to 8 eV, the mean ε₂, smoothed by 0.1 eV, has peaks of 41 at 1.3 eV, 2.8 at 2.3 eV, 3.0 at 3.7 eV and 6.4 at 5.2 eV.", "With the ions held, the mean permittivity is 12.37 in the static limit, for a long-wave index of 3.52 and a birefringence of 0.551. At 589 nm the mean refractive index is 0.78, with a birefringence of 1.184. That photon's energy lies above the direct gap, so the index there is the real part of a complex one, and can change fast with the wavelength. The mean index rises by 0.4608 from 656 to 486 nm, for an Abbe number of -0.3, which doesn't count, since the crystal absorbs at or near those wavelengths.", "Sunlight (AM1.5G) offers 37.8 mA/cm² above the band gap of 1.25 eV, of which a film 500 nm thick on a mirror, with no reflection at its front, absorbs 35.4. With only the radiative loss of a perfect absorber with that gap, the film's efficiency would be 30.9%.", "The shift exceeds the gap that it corrects, so the strength of the absorption near the edge is uncertain. In a magnet one shift for all transitions is crude, and those within an ion's own shell, which colour many such crystals, are missing. Its magnetic order, with its orbitals, has less symmetry than the given structure, and so adds to any difference between polarisations. Domains, or warmth, would average that part out. If p, d or f levels of Re form a band edge, spin–orbit coupling mixes them, which can brighten a weak or forbidden transition, though not one that parity forbids.", "The order of its spins splits polarisations that the given structure makes alike, so the spread of the onsets is unsure, and the birefringence may owe something to that order.", "HSE06 can hold up moments and open a false gap in a compound of a 4d or 5d metal that is really a metal, as many ruthenates and molybdates are.", "The remaining notes are on the crystal's structure and ground state.", "The lowest calculated mixture of competing phases rests on the fitted energy of Co, with which that metal's compounds are usually off by 0.1 eV for each of its atoms, and seldom by over 0.3. Alloys and other metal-rich compounds of Co are left out in r²SCAN+U, and one of them might lower the mixture.", "The crystal has moments on Re, which has no U, and in our tests on such compounds so narrow a gap in r²SCAN+U was typically a seventh of HSE06's."]}, "run_times": {"this_property": ["HSE06 single point with band energies (10 atoms, 4×4×4 k-mesh, bands at 5 k-points, spin-polarised): 64 s on 16 vCPUs (Intel Xeon).", "r²SCAN+U single point with independent-particle optics, 2 runs (10 atoms, 8×8×8 k-mesh, spin-polarised): 3.1 min (1 k-point for the optics, 33 empty bands) and 42 min (51 empty bands, k·p interpolation between the k-points) on 4 vCPUs (Intel Xeon).", "Together these used 3.3 vCPU-hours."]}}